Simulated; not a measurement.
{"formula": "HfTiCAs", "space_group": "P-3m1", "property": "relaxed structure and formation energy", "method": {"name": "r²SCAN", "program": "dft", "known_error": "On compounds other than oxides and halides in our tests, it missed measured formation enthalpies by 0.06 eV per atom and volumes by 1.6% on average. Its competing phases and elements may have used any of our builds. Put on one zero, their energies agreed within 0.13 meV per atom in nine of ten, but about one magnetic run in fifty ended in another state."}, "notes": ["A learned potential took the relaxation's first steps, and DFT finished it. No distortion of lower symmetry was looked for, except any that an order of spins or orbitals brings, so the crystal may be unstable against one.", "The values with spin–orbit coupling rest on a further run, with no atom moved. All the others leave it out.", "The hull is built from a list of measured and predicted phases of these elements, in the same method. Most of those were relaxed by a learned potential and then loosely by DFT, which in a few left the potential's cell as it was.", "In our tests the cohesive energies of 22 transition metals missed by 0.4 eV per atom on average, and a compound carries its elements' errors in proportion.", "The states at the Fermi level are averaged over about 0.1 eV.", "A label such as C1 counts that element's sites, in the structure's order.", "Our list of phases has no other structure of this formula, so none was compared."], "structure": {"cell": {"a": 3.343, "c": 12.046}, "sites": [["Hf", "2d", "1/3", "2/3", 0.1041], ["Ti", "2d", "1/3", "2/3", 0.407], ["C", "1a", 0, 0, 0], ["C", "1b", 0, 0, 0.5], ["As", "2d", "1/3", "2/3", 0.7367]], "relaxed_in": "r²SCAN", "before_relaxation": {"source": "a calculated one from the Open Quantum Materials Database", "space_group": "P-3m1", "cell": {"a": 3.314, "c": 12.298}, "sites": [["Hf", "2d", "1/3", "2/3", 0.1022], ["Ti", "2d", "1/3", "2/3", 0.4099], ["C", "1a", 0, 0, 0], ["C", "1b", 0, 0, 0.5], ["As", "2d", "1/3", "2/3", 0.7363]]}}, "values": {"formation_energy_eV_per_atom": -1.03, "energy_above_hull_meV_per_atom": 45, "cohesive_energy_eV_per_atom": 6.41, "band_gap_eV": 0.0, "states_at_fermi_level_per_eV_per_atom": 0.6, "unenhanced_sommerfeld_coefficient_mJ_per_K2_per_mol_of_atoms": 1.42, "density_g_per_cm3": 8.92, "volume_Å3_per_atom": 14.58, "magnetic_order": "none", "formation_energy_with_spin_orbit_eV_per_atom": -1.031, "band_gap_with_spin_orbit_eV": 0.0, "states_at_fermi_level_with_spin_orbit_per_eV_per_atom": 0.6, "dimensions_of_bonding": 3, "is_polar": false, "nearest_neighbours_Å": {"Ti–C": 2.23, "Hf–C": 2.3, "Ti–As": 2.59}, "neighbours": {"Hf": "3 C at 2.30 Å, 3 As at 2.72 Å, 9 Hf (3 at 3.16 and 6 at 3.34 Å) and 1 Ti at 3.65 Å [HfC₃As₃ octahedron, angles 76 to 95°]", "Ti": "3 C at 2.23 Å, 3 As at 2.59 Å, 9 Ti (3 at 2.96 and 6 at 3.34 Å) and 1 Hf at 3.65 Å [TiC₃As₃ octahedron, angles 80 to 97°]", "C1": "6 Hf at 2.30 Å", "C2": "6 Ti at 2.23 Å", "As": "3 Ti at 2.59 Å and 3 Hf at 2.72 Å"}, "lowest_mixture_of_other_formulas": [{"formula": "Hf3C2As", "space_group": "P6_3/mmc", "share_of_atoms": 0.5, "formation_energy_eV_per_atom": -1.114, "structure_is_from": "OQMD"}, {"formula": "TiAs", "space_group": "P6_3/mmc", "share_of_atoms": 0.25, "formation_energy_eV_per_atom": -1.06, "structure_is_from": "the Materials Project"}, {"formula": "Ti3C2As", "space_group": "P6_3/mmc", "share_of_atoms": 0.25, "formation_energy_eV_per_atom": -1.012, "structure_is_from": "OQMD"}], "energy_above_that_mixture_meV_per_atom": 45}, "notes_on_the_results": {"notes": ["Through its 3 C and 3 As, Hf shares a face with 1 Ti, edges with 9 Hf, and corners with 3 Hf (Hf–C–Hf 180°) and 6 Ti. Through its 3 C and 3 As, Ti shares a face with 1 Hf, edges with 9 Ti, and corners with 6 Hf and 3 Ti (Ti–C–Ti 180°).", "The formation energy is relative to hcp Hf, ω-Ti (lower in r²SCAN than its usual form), graphite and black As (not its usual form).", "No lower state came from starting with parallel or opposed spins."]}, "run_times": {"relaxation_and_ground_state": ["The learned potential PET-MAD, first guess at the structure, which DFT may not use (8 atoms): 11 s on 4 vCPUs (Intel Xeon).", "r²SCAN single point, 9 runs (8 atoms): from 10 s (432 k-points, light settings) to 27 s (900 k-points) on 4 vCPUs (Intel Xeon), summing to 2.4 min.", "r²SCAN single point, 3 runs (16 atoms, spin-polarised, light settings): from 14 s (216 k-points) to 27 s (162 k-points) on 16 vCPUs (Intel Xeon), summing to 61 s.", "r²SCAN relaxation (8 atoms, 363 k-points, 6 steps): 20 s on 4 vCPUs (Intel Xeon).", "r²SCAN single point with band energies (8 atoms, 576 k-points, bands at 230 k-points): 7 s on 16 vCPUs (Intel Xeon).", "r²SCAN single point with density of states (8 atoms, 225 k-points, 1,800-point k-mesh for the density of states): 22 s on 4 vCPUs (Intel Xeon).", "r²SCAN+SOC single point with density of states (8 atoms, 225 k-points, 1,800-point k-mesh for the density of states): 29 s on 16 vCPUs (Intel Xeon).", "Together these used 39 vCPU-minutes."]}}